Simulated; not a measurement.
{"subject": "A step of wet etching: the Sc–N bond of Sc(OH)₂(H₂O)–NHSc(OH)₂(H₂O), attacked in water by H₂O₂, keeping its O–O bond, with 3 further water molecules", "context": "The cluster is a free molecule that stands for one site of ScN, with no lattice to hold it. A metal starts with at most four neighbours here, fewer than it has in many solids, and so may react far more easily than its film. Its levels include its uptake of water, which is taken to be fast, so they aren't like for like with a nonmetal's. It can take up only the case's own few waters, which it shares with any second metal, so it may still have too few. The etchant is met in peroxide baths. Clusters and etchants are crossed systematically, so this needn't be a workable etch, and one step's rate isn't a film's etch rate.", "cluster_smiles": "[OH][Sc]([OH])(<-[OH2])[NH:2][Sc:1]([OH])([OH])<-[OH2]", "etchant_smiles": "[OH:3]O", "numbered_atoms": "1 is the centre, 2 leaves it, and 3 or an atom like it attacks. Protons on N, O, S and halogens are free to move, so the names are of the starting forms.", "total_charge": 0, "method": {"search": "A learned potential (OrbMol-v2), with a correction for the solvent that we fitted to DFT, searched at random for the complexes, intermediates and saddles, with protons passing directly or by way of the other molecules. It kept only paths on which the named etchant breaks the named bond, though a water may bind the centre too, and which leave the cluster's other bonds whole. So an attack by another of the molecules, on another bond or on a capping group may be faster. It also left out structures with a further bridge to a metal, which can be much lower. Most of that search ran on a quicker network that we taught to copy the potential, which then refined the lowest. A second search tried more of the waters on each metal, and other ways of sharing them and their protons, at the minima and saddles of the likelier paths, and a third did so again at those that then seemed to decide the barrier. DFT converged those that seemed clearly lower, and ωB97M-V chose among them. B3LYP-D4 binds each of a metal's ligands about 10 kJ/mol more weakly than ωB97M-V. That, and its liking for H₃O⁺, were then allowed for in choosing those forms, the paths and the side wells. All structures are closed shells, so no path by way of radicals, or of the solid's own electrons and holes, was searched.", "structures_and_vibrations": "B3LYP-D4 in PySCF, in a C-PCM continuum of water with SMD's radii (but at least 2 Å for metals), then converged the lowest candidates, followed each saddle downhill to both its ends by relaxations in short steps, and gave the vibrations, by differences of its forces. Its basis is def2-SVP on H to F, and def2-TZVP on heavier atoms without the main groups' f functions, with diffuse functions on N, chalcogens and halogens. Every structure, vibration and energy here is from DFT or beyond. ", "energies": "Final energies are single points by PySCF, in the def2-TZVPD basis with density fitting, in SMD's continuum of water at 25 °C, with SMD18's radii for Br and I and at least 2 Å for each metal. Elements past Kr have def2's scalar-relativistic core potentials, and there is no other relativity, no spin–orbit coupling and no counterpoise correction. The second continuum is C-PCM, with 1.2 times the van der Waals radii (1.32 Å for H, and at least 2.4 Å for metals) and no surface tensions. The values in a vacuum are on the same structures. There most ions with two or more negative charges don't bind their last electrons, which only the basis holds in. CCSD(T) is a composite estimate of its basis limit in a vacuum, with ωB97M-V's solvation energy added: Hartree–Fock in quadruple zeta, MP2's correlation extrapolated from triple and quadruple zeta (both by PySCF), and Psi4's DLPNO-CCSD(T) less its local MP2 in triple zeta, with its normal cut-offs, but for a tight one on pairs and looser ones on triples. The bases are jun-cc-pV(n+d)Z for H, B to F and Al to Cl, cc-pwCVnZ for the d block, and aug-cc-pwCVnZ less its highest diffuse shell for the heavier p block, with core potentials from Cu on. The d block's outer cores and the heavier p block's d shells are correlated, and other cores are frozen. On 14 small reactions of ours, the local approximation was 0.014 eV (0.6% of their mean size) from canonical CCSD(T) on average, and at most 0.04 eV (3%), and bound every complex a little too weakly.", "charges_and_bond_orders": "Charges, Wiberg's bond orders (both in intrinsic atomic orbitals) and frontier levels are ωB97M-V's in SMD. Atoms are numbered by their lines in that point's own structure, and angles are in degrees.", "free_energies": "A free energy adds to each method's energy the zero-point and thermal terms of a rigid rotor and harmonic oscillator, with Grimme's free-rotor entropy for soft modes, at 1 mol/L. Each state is the lowest arrangement that was found for it, with no symmetry number or entropy of conformers, so values are for one bond. Changes of conformer and of hydrogen bonds, the moves of protons away from an intermediate's centre or within the reactants' and products' complexes, and a metal's uptake of water are all taken to be fast.", "barriers_and_rates": "The barrier is the largest rise in free energy along the path, from the separate reactants, their complex, or any intermediate that is reached before that rise's top. B3LYP-D4, with estimated thermal terms, judges which minima off the path are so reached. But where such a minimum seemed deep enough to raise the barrier, and its way in lay within about 30 kJ/mol of that top, ωB97M-V at 25 °C settles it for all methods. Every method's barrier is along the path that is lowest by ωB97M-V, which needn't be its own lowest. Rates are Eyring's, with no tunnelling or recrossing. The continuum is that of pure water at 25 °C at every temperature, which is a rough stand-in for a hot or concentrated bath, and its own entropy is counted in the energy. Bringing molecules together costs a gas's entropy here, so a barrier from the separate reactants probably grows too fast with temperature, by roughly 15 kJ/mol in 100 K, and these rates give no reliable activation energy."}, "known_errors": "These calculations missed their check against measurements, in every method. On 31 measured rates of molecules in water, ωB97M-V's barriers are 13 kJ/mol (17%) off on average, which is over a hundredfold in rate. It orders 49 of 53 clearly different pairs of molecules' rates rightly, but its differences are about as far off as the measured ones are large. Against 19 etch rates of Si, Ge and their compounds, each taken as one site's barrier, it's 27 kJ/mol (30%) off, and orders only 16 of 21 clear pairs rightly, so it doesn't predict selectivities. Its 22 activation energies are 30 kJ/mol (51%) too low on average. No molecule tested an oxidation, fluoride's attack on Si, or any bond of Si or Ge but Si–O, and nothing tested HfO₂, ZrO₂, a low-k film or any III–V compound but AlN. For metals, ωB97M-V's barriers are 15 kJ/mol (29%) too low on average for eight exchanges on dissolved Al and Ga. Against nine etch rates of metals' oxides they are 44 (54%) too low, and order only 8 of 14 clear pairs rightly. In our own tests, three new searches in place of the one, with an earlier and less thorough way of following them up, moved 102 barriers by 4 kJ/mol (6%) on average, 13 of them by over 10, and by at most 26. Converging and vibrating the structures again in a triple-zeta basis on every atom moved 21 smaller cases' barriers by 1.2 kJ/mol (1.4%) on average, and by at most 4. The forces leave out the grid's response. Adding it, on a finer grid, moved 34 structures' free energies by 0.3 kJ/mol on average (0.4% of a typical barrier), and by at most 3.", "separate_reactants": {"about": "The zero of every level is the cluster alone at 1 mol/L, and the etchant together with its waters at 1 mol/L, each in the continuum. The cluster's form has NH₂(Sc)(Sc) and OH(Sc) in place of the named form's NH(Sc)(Sc) and OH₂(Sc), since none was found that is clearly lower by ωB97M-V. Its metal has taken up no more water there, so the other levels include any that it then binds.", "cluster": {"centre": "Sc6", "centre's_charge": 1.43, "centre's_neighbours": [{"atoms": "Sc6–N5", "group": "NH₂(Sc), which leaves", "length_ang": 2.185, "bond_order": 0.46, "charge": -1.04, "hydrogen_bonds_accepted": 0}, {"atoms": "Sc6–O7", "group": "OH", "length_ang": 1.953, "bond_order": 0.78, "charge": -0.93, "hydrogen_bonds_accepted": 0, "angle_from_the_leaving_atom": 105}, {"atoms": "Sc6–O8", "group": "OH", "length_ang": 2.018, "bond_order": 0.6, "charge": -0.88, "hydrogen_bonds_accepted": 1, "angle_from_the_leaving_atom": 102}, {"atoms": "Sc6–O9", "group": "OH", "length_ang": 1.95, "bond_order": 0.81, "charge": -0.91, "hydrogen_bonds_accepted": 0, "angle_from_the_leaving_atom": 110}], "highest_filled_eV": -10.562, "lowest_empty_eV": 0.489}, "etchant_with_its_waters": {"molecules": "H₂O₂ + 3 H₂O", "highest_filled_eV": -10.452}}, "mechanism": "binding first: the metal takes a new group, beside its waters or in place of one, and the bond breaks afterwards", "lowest_path_found": [{"point": "the reactants' complex", "molecules": "Sc₂H₁₅NO₉ + H₂O₂", "free_energy_at_25_C_kJ_per_mol": {"ωB97M-V": -70.4, "PBE0-D3(BJ)": -56.3, "r²SCAN-D4": -74.7, "LC-ωPBE-D3(BJ)": -61.9, "ωB97M-V in C-PCM": -89.4}, "energy_without_thermal_terms_by_ωB97M-V_kJ_per_mol": -156.6, "centre": "Sc6", "centre's_charge": 1.39, "centre's_neighbours": [{"atoms": "Sc6–N5", "group": "NH₂(Sc), which leaves", "length_ang": 2.174, "bond_order": 0.48, "charge": -1.01, "hydrogen_bonds_accepted": 0}, {"atoms": "Sc6–O7", "group": "OH", "length_ang": 2.042, "bond_order": 0.6, "charge": -0.89, "hydrogen_bonds_accepted": 1, "angle_from_the_leaving_atom": 90}, {"atoms": "Sc6–O8", "group": "OH", "length_ang": 1.986, "bond_order": 0.75, "charge": -0.93, "hydrogen_bonds_accepted": 0, "angle_from_the_leaving_atom": 122}, {"atoms": "Sc6–O9", "group": "OH", "length_ang": 2.052, "bond_order": 0.52, "charge": -0.86, "hydrogen_bonds_accepted": 2, "angle_from_the_leaving_atom": 108}, {"atoms": "Sc6–O13", "group": "OH₂", "length_ang": 2.273, "bond_order": 0.28, "charge": -0.74, "hydrogen_bonds_accepted": 0, "angle_from_the_leaving_atom": 86}]}, {"point": "saddle 1", "what": "Between the two ends of its descents, Sc6–O10 forms and H31 moves from O10 to O14.", "unstable_mode_per_cm": "118i", "that_mode_mostly_changes": ["Sc6–O10"], "free_energy_at_25_C_kJ_per_mol": {"ωB97M-V": -39.3, "PBE0-D3(BJ)": -23.5, "r²SCAN-D4": -48.0, "LC-ωPBE-D3(BJ)": -30.4, "ωB97M-V in C-PCM": -58.4}, "energy_without_thermal_terms_by_ωB97M-V_kJ_per_mol": -127.5, "centre": "Sc6", "centre's_charge": 1.4, "centre's_neighbours": [{"atoms": "Sc6–N5", "group": "NH₂(Sc), which leaves", "length_ang": 2.18, "bond_order": 0.47, "charge": -1.01, "hydrogen_bonds_accepted": 0}, {"atoms": "Sc6–O7", "group": "OH₂", "length_ang": 2.217, "bond_order": 0.34, "charge": -0.73, "hydrogen_bonds_accepted": 0, "angle_from_the_leaving_atom": 79}, {"atoms": "Sc6–O8", "group": "OH", "length_ang": 1.982, "bond_order": 0.76, "charge": -0.92, "hydrogen_bonds_accepted": 0, "angle_from_the_leaving_atom": 128}, {"atoms": "Sc6–O9", "group": "OH", "length_ang": 2.022, "bond_order": 0.57, "charge": -0.87, "hydrogen_bonds_accepted": 2, "angle_from_the_leaving_atom": 117}, {"atoms": "Sc6–O10", "group": "O(O)", "length_ang": 2.76, "bond_order": 0.13, "charge": -0.55, "hydrogen_bonds_accepted": 2, "angle_from_the_leaving_atom": 74}, {"atoms": "Sc6–O14", "group": "OH₂", "length_ang": 2.223, "bond_order": 0.33, "charge": -0.75, "hydrogen_bonds_accepted": 0, "angle_from_the_leaving_atom": 93}], "other_changing_bonds": [{"atoms": "O10–H31", "length_ang": 1.535, "bond_order": 0.17}, {"atoms": "O14–H31", "length_ang": 1.024, "bond_order": 0.65}]}, {"point": "intermediate 1", "what": "an intermediate with the bond whole, and a new group other than water on the metal", "molecules": "Sc₂H₁₅NO₁₀ + H₂O", "free_energy_at_25_C_kJ_per_mol": {"ωB97M-V": -90.3, "PBE0-D3(BJ)": -73.3, "r²SCAN-D4": -100.5, "LC-ωPBE-D3(BJ)": -79.6, "ωB97M-V in C-PCM": -113.2}, "energy_without_thermal_terms_by_ωB97M-V_kJ_per_mol": -163.9, "centre": "Sc6", "centre's_charge": 1.36, "centre's_neighbours": [{"atoms": "Sc6–N5", "group": "NH₂(Sc), which leaves", "length_ang": 2.179, "bond_order": 0.5, "charge": -0.99, "hydrogen_bonds_accepted": 0}, {"atoms": "Sc6–O7", "group": "OH", "length_ang": 1.974, "bond_order": 0.78, "charge": -0.92, "hydrogen_bonds_accepted": 0, "angle_from_the_leaving_atom": 99}, {"atoms": "Sc6–O8", "group": "OH₂", "length_ang": 2.181, "bond_order": 0.34, "charge": -0.76, "hydrogen_bonds_accepted": 0, "angle_from_the_leaving_atom": 83}, {"atoms": "Sc6–O9", "group": "OH₂", "length_ang": 2.287, "bond_order": 0.28, "charge": -0.7, "hydrogen_bonds_accepted": 0, "angle_from_the_leaving_atom": 164}, {"atoms": "Sc6–O10", "group": "OH(O)", "length_ang": 2.188, "bond_order": 0.29, "charge": -0.47, "hydrogen_bonds_accepted": 0, "angle_from_the_leaving_atom": 99}, {"atoms": "Sc6–O11", "group": "O(O)", "length_ang": 2.034, "bond_order": 0.52, "charge": -0.54, "hydrogen_bonds_accepted": 1, "angle_from_the_leaving_atom": 95}]}, {"point": "saddle 2", "what": "Between the two ends of its descents, Sc6–N5 breaks and H29 moves from O13 to N5.", "unstable_mode_per_cm": "188i", "that_mode_mostly_changes": ["N5–H29", "N5–Sc6"], "free_energy_at_25_C_kJ_per_mol": {"ωB97M-V": -34.1, "PBE0-D3(BJ)": -25.4, "r²SCAN-D4": -52.5, "LC-ωPBE-D3(BJ)": -24.1, "ωB97M-V in C-PCM": -56.7}, "energy_without_thermal_terms_by_ωB97M-V_kJ_per_mol": -113.6, "centre": "Sc6", "centre's_charge": 1.37, "centre's_neighbours": [{"atoms": "Sc6–N5", "group": "NH₂(Sc), which leaves", "length_ang": 2.855, "bond_order": 0.13, "charge": -1.0, "hydrogen_bonds_accepted": 1}, {"atoms": "Sc6–O8", "group": "OH", "length_ang": 1.953, "bond_order": 0.83, "charge": -0.9, "hydrogen_bonds_accepted": 0, "angle_from_the_leaving_atom": 158}, {"atoms": "Sc6–O9", "group": "OH", "length_ang": 2.011, "bond_order": 0.63, "charge": -0.89, "hydrogen_bonds_accepted": 1, "angle_from_the_leaving_atom": 78}, {"atoms": "Sc6–O10", "group": "O(O)", "length_ang": 2.045, "bond_order": 0.49, "charge": -0.55, "hydrogen_bonds_accepted": 1, "angle_from_the_leaving_atom": 98}, {"atoms": "Sc6–O11", "group": "OH(O)", "length_ang": 2.176, "bond_order": 0.31, "charge": -0.44, "hydrogen_bonds_accepted": 0, "angle_from_the_leaving_atom": 85}, {"atoms": "Sc6–O13", "group": "OH₂", "length_ang": 2.187, "bond_order": 0.32, "charge": -0.77, "hydrogen_bonds_accepted": 0, "angle_from_the_leaving_atom": 61}], "other_changing_bonds": [{"atoms": "N5–H29", "length_ang": 1.597, "bond_order": 0.21}, {"atoms": "O13–H29", "length_ang": 1.048, "bond_order": 0.61}]}, {"point": "the products' complex", "molecules": "ScH₁₀NO₅ + ScH₇O₆", "free_energy_at_25_C_kJ_per_mol": {"ωB97M-V": -144.6, "PBE0-D3(BJ)": -125.1, "r²SCAN-D4": -155.1, "LC-ωPBE-D3(BJ)": -134.2, "ωB97M-V in C-PCM": -166.2}, "energy_without_thermal_terms_by_ωB97M-V_kJ_per_mol": -217.0, "centre": "Sc6", "centre's_charge": 1.35, "centre's_neighbours": [{"atoms": "Sc6–N5", "group": "NH₃(Sc), which leaves", "length_ang": 6.434, "bond_order": 0, "charge": -0.82, "hydrogen_bonds_accepted": 0}, {"atoms": "Sc6–O7", "group": "OH", "length_ang": 1.986, "bond_order": 0.76, "charge": -0.93, "hydrogen_bonds_accepted": 0}, {"atoms": "Sc6–O8", "group": "OH₂", "length_ang": 2.191, "bond_order": 0.33, "charge": -0.77, "hydrogen_bonds_accepted": 0}, {"atoms": "Sc6–O9", "group": "OH", "length_ang": 2.037, "bond_order": 0.59, "charge": -0.88, "hydrogen_bonds_accepted": 1}, {"atoms": "Sc6–O10", "group": "O(O)", "length_ang": 2.028, "bond_order": 0.55, "charge": -0.59, "hydrogen_bonds_accepted": 0}, {"atoms": "Sc6–O11", "group": "OH(O)", "length_ang": 2.191, "bond_order": 0.28, "charge": -0.46, "hydrogen_bonds_accepted": 0}, {"atoms": "Sc6–O12", "group": "OH₂", "length_ang": 2.303, "bond_order": 0.26, "charge": -0.71, "hydrogen_bonds_accepted": 0}]}], "barrier": {"at_25_C_kJ_per_mol": {"ωB97M-V": 56.3, "PBE0-D3(BJ)": 48.0, "r²SCAN-D4": 48.2, "LC-ωPBE-D3(BJ)": 55.5, "ωB97M-V in C-PCM": 56.5}, "range_over_the_methods_kJ_per_mol": 8.5, "that_range_as_percent_of_ωB97M-V's_barrier": 15, "by_ωB97M-V_it_runs": "from intermediate 2, a side well that is reached more easily than that top, to saddle 2", "its_parts_by_ωB97M-V_kJ_per_mol": {"energy_in_a_vacuum": 25.4, "the_continuum": 27.3, "zero_point_energy": -0.7, "thermal_enthalpy": -4.6, "minus_T_times_entropy": 8.9}, "the_same_rise_by_the_structures'_B3LYP-D4_kJ_per_mol": 54.9}, "rates": [{"celsius": 25, "barrier_by_ωB97M-V_kJ_per_mol": 56.3, "log10_of_the_rate_per_second_with_1_mol_per_L_of_etchant": {"ωB97M-V": 2.9, "PBE0-D3(BJ)": 4.4, "r²SCAN-D4": 4.3, "LC-ωPBE-D3(BJ)": 3.1, "ωB97M-V in C-PCM": 2.9}}, {"celsius": 80, "barrier_by_ωB97M-V_kJ_per_mol": 57.7, "log10_of_the_rate_per_second_with_1_mol_per_L_of_etchant": {"ωB97M-V": 4.3, "PBE0-D3(BJ)": 5.5, "r²SCAN-D4": 5.5, "LC-ωPBE-D3(BJ)": 4.5, "ωB97M-V in C-PCM": 4.3}}], "another_path": {"mechanism": "binding first: the metal takes a new group, beside its waters or in place of one, and the bond breaks afterwards", "points": ["the reactants' complex", "saddle 1", "intermediate 1", {"point": "saddle 3", "what": "Between the two ends of its descents, Sc6–O10 goes from 2.22 to 2.08 Å and H25 moves from O10 to O3.", "unstable_mode_per_cm": "649i", "that_mode_mostly_changes": ["O3–H25", "O10–H25"], "free_energy_at_25_C_kJ_per_mol": {"ωB97M-V": -85.6, "PBE0-D3(BJ)": -60.3, "r²SCAN-D4": -95.0, "LC-ωPBE-D3(BJ)": -71.5, "ωB97M-V in C-PCM": -103.8}, "energy_without_thermal_terms_by_ωB97M-V_kJ_per_mol": -164.0, "centre": "Sc6", "centre's_charge": 1.32, "centre's_neighbours": [{"atoms": "Sc6–N5", "group": "NH₂(Sc), which leaves", "length_ang": 2.202, "bond_order": 0.46, "charge": -0.99, "hydrogen_bonds_accepted": 0}, {"atoms": "Sc6–O7", "group": "OH", "length_ang": 2.018, "bond_order": 0.69, "charge": -0.96, "hydrogen_bonds_accepted": 0, "angle_from_the_leaving_atom": 105}, {"atoms": "Sc6–O8", "group": "OH₂", "length_ang": 2.307, "bond_order": 0.26, "charge": -0.75, "hydrogen_bonds_accepted": 0, "angle_from_the_leaving_atom": 80}, {"atoms": "Sc6–O9", "group": "OH₂", "length_ang": 2.306, "bond_order": 0.26, "charge": -0.71, "hydrogen_bonds_accepted": 0, "angle_from_the_leaving_atom": 157}, {"atoms": "Sc6–O10", "group": "OH(O)", "length_ang": 2.163, "bond_order": 0.35, "charge": -0.49, "hydrogen_bonds_accepted": 0, "angle_from_the_leaving_atom": 85}, {"atoms": "Sc6–O11", "group": "O(O)", "length_ang": 2.067, "bond_order": 0.47, "charge": -0.56, "hydrogen_bonds_accepted": 1, "angle_from_the_leaving_atom": 103}, {"atoms": "Sc6–O14", "group": "OH₂", "length_ang": 2.315, "bond_order": 0.26, "charge": -0.71, "hydrogen_bonds_accepted": 0, "angle_from_the_leaving_atom": 89}], "other_changing_bonds": [{"atoms": "O3–H25", "length_ang": 1.24, "bond_order": 0.39}, {"atoms": "O10–H25", "length_ang": 1.185, "bond_order": 0.44}]}, {"point": "intermediate 2", "what": "an intermediate with the bond whole, and a new group other than water on the metal", "molecules": "Sc₂H₁₅NO₁₀ + H₂O", "free_energy_at_25_C_kJ_per_mol": {"ωB97M-V": -90.4, "PBE0-D3(BJ)": -73.4, "r²SCAN-D4": -100.7, "LC-ωPBE-D3(BJ)": -79.3, "ωB97M-V in C-PCM": -108.3}, "energy_without_thermal_terms_by_ωB97M-V_kJ_per_mol": -166.2, "centre": "Sc6", "centre's_charge": 1.33, "centre's_neighbours": [{"atoms": "Sc6–N5", "group": "NH₂(Sc), which leaves", "length_ang": 2.202, "bond_order": 0.47, "charge": -0.99, "hydrogen_bonds_accepted": 0}, {"atoms": "Sc6–O7", "group": "OH", "length_ang": 2.001, "bond_order": 0.72, "charge": -0.94, "hydrogen_bonds_accepted": 0, "angle_from_the_leaving_atom": 97}, {"atoms": "Sc6–O8", "group": "OH₂", "length_ang": 2.205, "bond_order": 0.32, "charge": -0.76, "hydrogen_bonds_accepted": 0, "angle_from_the_leaving_atom": 82}, {"atoms": "Sc6–O9", "group": "OH₂", "length_ang": 2.297, "bond_order": 0.27, "charge": -0.71, "hydrogen_bonds_accepted": 0, "angle_from_the_leaving_atom": 161}, {"atoms": "Sc6–O10", "group": "O(O)", "length_ang": 2.082, "bond_order": 0.42, "charge": -0.58, "hydrogen_bonds_accepted": 1, "angle_from_the_leaving_atom": 102}, {"atoms": "Sc6–O11", "group": "O(O)", "length_ang": 2.022, "bond_order": 0.54, "charge": -0.56, "hydrogen_bonds_accepted": 1, "angle_from_the_leaving_atom": 97}]}, {"point": "saddle 4", "what": "Between the two ends of its descents, Sc6–N5 breaks and H29 moves from O13 to N5.", "unstable_mode_per_cm": "734i", "that_mode_mostly_changes": ["N5–H29", "O13–H29"], "free_energy_at_25_C_kJ_per_mol": {"ωB97M-V": -27.3, "PBE0-D3(BJ)": -21.5, "r²SCAN-D4": -53.6, "LC-ωPBE-D3(BJ)": -20.4, "ωB97M-V in C-PCM": -40.2}, "energy_without_thermal_terms_by_ωB97M-V_kJ_per_mol": -109.8, "centre": "Sc6", "centre's_charge": 1.38, "centre's_neighbours": [{"atoms": "Sc6–N5", "group": "NH₂(Sc), which leaves", "length_ang": 2.732, "bond_order": 0.14, "charge": -0.96, "hydrogen_bonds_accepted": 1}, {"atoms": "Sc6–O8", "group": "OH₂", "length_ang": 2.161, "bond_order": 0.36, "charge": -0.73, "hydrogen_bonds_accepted": 0, "angle_from_the_leaving_atom": 75}, {"atoms": "Sc6–O9", "group": "OH", "length_ang": 1.964, "bond_order": 0.81, "charge": -0.91, "hydrogen_bonds_accepted": 0, "angle_from_the_leaving_atom": 155}, {"atoms": "Sc6–O10", "group": "O(O)", "length_ang": 2.021, "bond_order": 0.53, "charge": -0.56, "hydrogen_bonds_accepted": 1, "angle_from_the_leaving_atom": 105}, {"atoms": "Sc6–O11", "group": "O(O)", "length_ang": 2.041, "bond_order": 0.5, "charge": -0.56, "hydrogen_bonds_accepted": 1, "angle_from_the_leaving_atom": 83}, {"atoms": "Sc6–O13", "group": "OH₂", "length_ang": 2.167, "bond_order": 0.35, "charge": -0.81, "hydrogen_bonds_accepted": 0, "angle_from_the_leaving_atom": 61}], "other_changing_bonds": [{"atoms": "N5–H29", "length_ang": 1.423, "bond_order": 0.33}, {"atoms": "O13–H29", "length_ang": 1.126, "bond_order": 0.5}]}, "the products' complex"], "barrier_at_25_C_kJ_per_mol": {"ωB97M-V": 63.1, "PBE0-D3(BJ)": 51.9, "r²SCAN-D4": 47.1, "LC-ωPBE-D3(BJ)": 59.2, "ωB97M-V in C-PCM": 73.1}}, "other_minima": [{"point": "intermediate 3", "what": "an intermediate with the bond whole, and a new group other than water on the metal", "molecules": "Sc₂H₁₅NO₁₀ + H₂O", "free_energy_at_25_C_kJ_per_mol": {"ωB97M-V": -68.6, "PBE0-D3(BJ)": -55.8, "r²SCAN-D4": -74.6, "LC-ωPBE-D3(BJ)": -61.0, "ωB97M-V in C-PCM": -92.2}, "energy_without_thermal_terms_by_ωB97M-V_kJ_per_mol": -151.2, "centre": "Sc6", "centre's_charge": 1.35, "centre's_neighbours": [{"atoms": "Sc6–N5", "group": "NH₂(Sc), which leaves", "length_ang": 2.198, "bond_order": 0.48, "charge": -1.01, "hydrogen_bonds_accepted": 0}, {"atoms": "Sc6–O7", "group": "OH", "length_ang": 2.052, "bond_order": 0.55, "charge": -0.86, "hydrogen_bonds_accepted": 2, "angle_from_the_leaving_atom": 95}, {"atoms": "Sc6–O8", "group": "OH₂", "length_ang": 2.205, "bond_order": 0.33, "charge": -0.75, "hydrogen_bonds_accepted": 0, "angle_from_the_leaving_atom": 83}, {"atoms": "Sc6–O9", "group": "OH", "length_ang": 1.959, "bond_order": 0.81, "charge": -0.9, "hydrogen_bonds_accepted": 0, "angle_from_the_leaving_atom": 99}, {"atoms": "Sc6–O10", "group": "OH(O)", "length_ang": 2.343, "bond_order": 0.24, "charge": -0.42, "hydrogen_bonds_accepted": 0, "angle_from_the_leaving_atom": 98}, {"atoms": "Sc6–O13", "group": "OH₂", "length_ang": 2.274, "bond_order": 0.28, "charge": -0.7, "hydrogen_bonds_accepted": 0, "angle_from_the_leaving_atom": 166}]}], "net_reaction": {"about": "That bond's reaction with the neutral reagent, between separate molecules in the continuum with no explicit water, each at 1 mol/L but for water, which is pure. The form of [OH][Sc]([OH])(<-[OH2])[NH][Sc]([OH])([OH])<-[OH2] that is used has NH₂(Sc)(Sc) and OH(Sc) in place of the named form's NH(Sc)(Sc) and OH₂(Sc), since none was found that is clearly lower by ωB97M-V. The form of [NH2][Sc]([OH])([OH])<-[OH2] that is used has NH₃(Sc) and OH(Sc) in place of the named form's NH₂(Sc) and OH₂(Sc), since none was found that is clearly lower by ωB97M-V. Against eight measured equilibria, ωB97M-V's net reactions are 28 kJ/mol (109%) too favourable for the four in which HF replaces a borate's OH, and 6 (47%) off on average for the rest.", "smiles": "OO + [OH][Sc]([OH])(<-[OH2])[NH][Sc]([OH])([OH])<-[OH2] >> O[O][Sc]([OH])([OH])<-[OH2] + [NH2][Sc]([OH])([OH])<-[OH2]", "free_energy_at_25_C_kJ_per_mol": {"ωB97M-V": -61.2, "PBE0-D3(BJ)": -52.5, "r²SCAN-D4": -65.5, "LC-ωPBE-D3(BJ)": -54.5, "CCSD(T)": -62.2, "ωB97M-V in C-PCM": -60.0}, "energy_without_thermal_terms_by_ωB97M-V_kJ_per_mol": -57.2}, "other_saddles_or_held_points": {"about": "These are the structures' own B3LYP-D4 energies, with no thermal terms, above the reactants' complex. None is on the paths above.", "list": [{"between": ["intermediate 3", "intermediate 1"], "is_a_saddle": true, "energy_kJ_per_mol": 10.8, "changing_bonds_ang": ["O–H 1.19", "O–H 1.23"]}, {"between": ["the reactants' complex", "intermediate 3"], "is_a_saddle": true, "energy_kJ_per_mol": 20.5, "changing_bonds_ang": ["Sc–O 2.83"]}, {"between": ["the products' complex", "intermediate 3"], "is_a_saddle": true, "energy_kJ_per_mol": 51.9, "changing_bonds_ang": ["N–Sc 2.86", "N–H 1.66", "O–H 1.03"]}]}, "starts_in_the_search": 9715, "series": ["M(OH)₂(H₂O)–NHM(OH)₂(H₂O), in which what changes is the element M", "Sc(OH)₂(H₂O)–NHSc(OH)₂(H₂O) with each etchant"], "structures_ang": {"the separate cluster": ["O 0.676 -2.477 -1.333", "Sc -0.095 -1.773 0.285", "O -0.111 -2.988 1.796", "O -2.043 -0.980 -0.039", "N 0.978 0.025 0.777", "Sc 0.235 1.814 -0.232", "O 0.861 1.651 -2.075", "O -1.761 1.523 -0.193", "O 0.796 3.400 0.752", "H 1.103 -3.301 -1.598", "H 0.309 -3.852 1.901", "H -2.039 0.060 -0.121", "H -2.617 -1.335 -0.735", "H 1.970 -0.083 0.538", "H 1.646 2.041 -2.483", "H -2.345 2.032 0.388", "H 0.958 0.181 1.791", "H 1.479 4.062 0.579"], "the reactants' complex": ["O 1.491 1.000 -1.670", "Sc -0.153 1.575 -0.619", "O -2.032 1.558 0.613", "O 0.228 3.464 -0.185", "N 0.718 0.600 1.163", "Sc 0.014 -1.414 1.579", "O -1.874 -0.693 1.868", "O 0.253 -2.271 3.354", "O -0.358 -2.329 -0.220", "O 2.503 -1.322 -1.343", "O 1.577 -2.201 -2.019", "O -1.262 -0.205 -1.450", "O 2.157 -2.068 1.198", "O -1.297 2.409 -2.402", "H 1.596 1.286 -2.589", "H -2.114 2.285 1.249", "H -0.422 4.177 -0.134", "H -2.053 0.692 1.161", "H 1.739 0.637 1.100", "H -2.276 -0.688 2.748", "H -0.436 -2.227 4.030", "H 0.471 1.201 1.955", "H -0.906 -3.123 -0.304", "H 2.101 -0.381 -1.494", "H 0.836 -2.308 -1.343", "H -0.986 -1.084 -1.036", "H -2.226 -0.162 -1.360", "H 2.422 -1.777 0.282", "H 2.841 -1.741 1.801", "H -1.030 3.265 -2.771", "H -1.522 1.845 -3.158"], "saddle 1": ["O 1.518 1.123 -1.459", "Sc -0.414 1.697 -0.569", "O -2.316 1.479 0.160", "O -0.006 3.570 -0.138", "N 0.390 0.769 1.280", "Sc 0.104 -1.389 1.396", "O -1.993 -0.678 1.516", "O -0.420 -2.454 2.983", "O -0.274 -2.358 -0.338", "O 2.212 -0.986 -0.339", "O 2.153 -2.064 -1.316", "O -0.987 -0.202 -1.714", "O -1.046 2.473 -2.621", "O 2.206 -1.771 2.008", "H 2.235 1.769 -1.378", "H -2.667 2.188 0.718", "H -0.152 4.363 -0.670", "H -2.218 0.167 0.982", "H 1.384 1.001 1.364", "H -2.703 -1.319 1.364", "H 0.241 -3.012 3.418", "H -0.066 1.226 2.076", "H -0.891 -3.101 -0.399", "H 1.864 0.226 -1.016", "H 1.230 -2.393 -1.144", "H -0.756 -1.069 -1.262", "H -1.940 -0.248 -1.880", "H -0.716 3.339 -2.909", "H -0.959 1.886 -3.388", "H 2.475 -2.677 2.221", "H 2.514 -1.554 1.055"], "intermediate 1": ["O 0.690 1.844 2.083", "Sc 0.414 1.706 -0.168", "O -1.506 1.088 0.410", "O 0.007 1.408 -2.161", "N 1.343 -0.308 -0.074", "Sc 0.130 -2.059 -0.533", "O 1.499 -3.464 -0.312", "O -0.031 -1.100 -2.485", "O -1.133 -3.636 -1.603", "O -1.813 -1.341 0.171", "O -0.955 -1.979 1.185", "O -0.618 3.769 -0.047", "O 2.087 2.795 -0.351", "O -0.427 -0.301 3.214", "H 0.317 1.052 2.566", "H -1.907 1.426 1.222", "H 0.555 1.851 -2.823", "H -0.036 -0.060 -2.434", "H 1.760 -0.437 0.853", "H 1.384 -4.424 -0.294", "H -0.738 -1.367 -3.091", "H -1.566 3.809 -0.250", "H -2.088 -3.474 -1.659", "H 2.139 -0.285 -0.720", "H -1.709 -0.272 0.330", "H -1.039 -4.557 -1.310", "H -0.213 4.508 -0.528", "H 1.602 1.948 2.393", "H 2.332 3.588 0.143", "H 0.145 -0.802 3.814", "H -0.626 -0.923 2.459"], "saddle 2": ["O -3.032 0.823 1.518", "Sc -1.146 0.850 0.925", "O -1.727 1.921 -0.991", "O -0.173 -0.003 2.515", "N -1.106 -1.031 -0.163", "Sc 1.606 -1.893 -0.388", "O -1.041 2.931 1.887", "O 3.104 -3.117 -0.660", "O 1.281 -1.058 -2.188", "O 2.469 -0.440 0.765", "O 1.768 -1.329 1.707", "O 0.851 1.591 0.232", "O 0.039 -3.372 -0.012", "O 0.446 1.399 -2.471", "H -3.593 1.576 1.744", "H -2.585 1.662 -1.361", "H -0.376 3.552 1.550", "H -1.858 3.443 1.988", "H -1.204 -0.881 -1.172", "H 0.021 0.503 3.316", "H 0.773 0.441 -2.449", "H -2.019 -1.414 0.113", "H 1.838 -1.336 -2.930", "H 0.901 1.681 -0.747", "H 0.958 -0.748 2.086", "H 3.069 -3.916 -1.206", "H 1.526 0.890 0.468", "H 0.009 -3.786 0.865", "H -0.588 -2.533 0.009", "H -1.056 1.772 -1.706", "H 0.846 1.823 -3.244"], "the products' complex": ["O 1.105 1.504 -0.507", "Sc -0.866 1.730 -0.004", "O -0.734 3.438 1.009", "O -0.856 0.383 1.523", "N -3.205 1.980 0.093", "Sc 1.599 -2.296 -0.070", "O 2.090 -4.110 -0.714", "O -0.083 -2.019 1.306", "O 0.257 -1.848 -1.535", "O 3.123 -1.075 -0.616", "O 2.457 -0.359 0.487", "O 2.605 -2.961 1.893", "O -1.400 0.073 -1.387", "O -1.140 2.945 -1.945", "H 1.931 0.426 0.030", "H -1.467 3.947 1.378", "H -0.741 0.705 2.427", "H -0.410 -1.038 1.421", "H -3.511 2.850 -0.349", "H 2.812 -4.645 -0.358", "H 0.020 -2.379 2.199", "H 0.551 -1.934 -2.453", "H -3.741 1.229 -0.349", "H -3.522 2.025 1.065", "H -2.285 -0.318 -1.400", "H 3.375 -3.545 1.812", "H 2.870 -2.264 2.514", "H 1.511 1.957 -1.259", "H -0.734 -0.714 -1.458", "H -0.912 2.505 -2.779", "H -0.698 3.809 -1.976"], "saddle 3": ["O -0.667 0.890 2.084", "Sc 0.108 1.972 0.200", "O -1.972 1.701 -0.277", "O 0.699 3.506 -0.934", "N 0.300 0.386 -1.315", "Sc -0.326 -1.618 -0.654", "O -1.093 -2.484 -2.309", "O 1.410 -1.249 0.820", "O -0.150 -3.658 0.407", "O -2.260 -0.704 -0.328", "O -1.629 -1.219 0.900", "O -0.437 3.688 1.610", "O 1.872 1.316 1.033", "O 1.572 -2.490 -1.652", "H -1.068 0.037 1.714", "H -2.609 2.106 0.329", "H 1.056 3.335 -1.816", "H 1.648 -0.270 0.948", "H 1.268 0.355 -1.646", "H -2.041 -2.357 -2.449", "H 1.283 -1.614 1.708", "H 0.010 4.544 1.522", "H 0.183 -4.399 -0.124", "H -0.260 0.629 -2.138", "H -2.169 0.477 -0.282", "H -0.970 -3.979 0.815", "H -0.528 3.525 2.562", "H 0.058 0.610 2.662", "H 2.688 1.561 0.575", "H 1.608 -2.467 -2.621", "H 2.418 -2.130 -1.345"], "intermediate 2": ["O 0.695 1.790 2.052", "Sc 0.514 1.729 -0.196", "O -1.525 1.090 0.381", "O 0.004 1.451 -2.153", "N 1.353 -0.299 -0.114", "Sc 0.080 -2.049 -0.516", "O 1.497 -3.445 -0.289", "O -0.118 -1.074 -2.484", "O -1.088 -3.678 -1.636", "O -1.766 -1.415 0.209", "O -0.912 -2.051 1.247", "O -0.586 3.734 0.017", "O 2.161 2.802 -0.378", "O -0.529 -0.281 3.154", "H 0.276 1.008 2.521", "H -1.871 1.390 1.234", "H 0.507 1.901 -2.846", "H -0.093 -0.045 -2.436", "H 1.808 -0.446 0.792", "H 1.376 -4.387 -0.111", "H -0.853 -1.321 -3.064", "H -1.534 3.764 -0.187", "H -2.056 -3.614 -1.621", "H 2.117 -0.326 -0.799", "H -1.657 0.057 0.354", "H -0.882 -4.602 -1.423", "H -0.197 4.506 -0.424", "H 1.594 1.871 2.402", "H 2.389 3.646 0.033", "H -0.041 -0.737 3.855", "H -0.664 -0.969 2.427"], "saddle 4": ["O -2.562 -0.050 2.136", "Sc -0.990 0.442 1.051", "O -1.765 0.655 -0.849", "O 0.735 0.018 2.397", "N -0.566 -1.702 0.573", "Sc 1.654 -1.442 -0.999", "O -1.343 2.472 1.992", "O 0.025 -0.654 -2.180", "O 2.915 -2.009 -2.394", "O 2.598 0.199 -0.292", "O 2.533 -0.861 0.750", "O 0.608 1.782 0.219", "O 1.088 -3.407 -0.283", "O -0.774 2.873 -1.947", "H -3.114 0.557 2.647", "H -2.661 0.328 -1.015", "H -2.202 2.747 2.349", "H -0.928 3.266 1.620", "H -1.436 -1.994 0.116", "H 1.091 0.781 2.879", "H 0.194 -0.252 -3.046", "H -0.646 -2.055 1.534", "H 2.834 -2.852 -2.862", "H 0.338 2.250 -0.601", "H 1.499 -0.333 1.812", "H -0.728 -0.128 -1.731", "H 1.431 1.235 0.000", "H 1.610 -3.819 0.423", "H 0.286 -2.776 0.192", "H -1.280 2.065 -1.657", "H -0.447 2.662 -2.834"], "intermediate 3": ["O -2.854 3.135 0.192", "Sc -1.404 1.813 -0.139", "O -1.895 1.225 -2.033", "O -0.829 2.216 1.991", "N -1.483 -0.311 0.396", "Sc 0.133 -1.586 -0.374", "O 1.326 -1.392 1.283", "O -0.725 -1.015 -2.324", "O -0.695 -3.338 -0.085", "O 1.613 0.113 -1.017", "O 2.799 0.131 -0.192", "O 0.502 2.348 -0.626", "O 1.697 -2.655 -1.633", "O 0.905 0.535 3.053", "H -3.550 3.277 -0.465", "H -1.887 1.834 -2.784", "H -1.548 2.324 2.632", "H 1.621 -2.187 1.751", "H -2.362 -0.697 0.036", "H -0.162 1.597 2.415", "H -0.140 -1.029 -3.096", "H -1.530 -0.434 1.412", "H -0.319 -4.220 -0.206", "H 1.195 1.059 -0.860", "H 2.479 -0.459 0.557", "H -1.195 -0.096 -2.314", "H 1.016 2.877 0.001", "H 1.080 -0.201 2.392", "H 2.560 -2.225 -1.742", "H 1.767 0.947 3.214", "H 1.886 -3.586 -1.437"]}, "run_times": ["search by a learned potential (OrbMol-v2) plus a model of solvation (31 atoms): 954 s on 32 vCPUs (AMD EPYC).", "convergence of saddles, with the descents to their ends, by B3LYP-D4 in C-PCM water, in PySCF, 15 runs (31 atoms): 625 to 5,487 s each on 16 vCPUs (AMD EPYC, Intel Xeon).", "relaxation of the lowest candidates by B3LYP-D4 in C-PCM water, in PySCF, 11 runs (31 atoms): 65 to 1,202 s each on 16 vCPUs (AMD EPYC, Intel Xeon).", "search by a learned potential (OrbMol-v2) plus a model of solvation, 11 runs (11 to 31 atoms): 44 to 1,691 s each on 16 vCPUs (AMD EPYC, Intel Xeon).", "vibrations by B3LYP-D4 in C-PCM water, in PySCF, 11 runs (31 atoms): 961 to 2,341 s each on 32 vCPUs (AMD EPYC, Intel Xeon).", "def2-TZVPD single points in PySCF, in four functionals in SMD water, and in ωB97M-V also in C-PCM and a vacuum, 20 runs (31 atoms): 945 to 1,446 s each on 8 vCPUs (AMD EPYC, Intel Xeon).", "relaxation of the lowest candidates by B3LYP-D4 in C-PCM water, in PySCF (18 atoms): 319 s on 8 vCPUs (AMD EPYC).", "vibrations by B3LYP-D4 in C-PCM water, in PySCF (18 atoms): 409 s on 16 vCPUs (AMD EPYC).", "relaxation of the lowest candidates by B3LYP-D4 in C-PCM water, in PySCF, 4 runs (4 to 13 atoms): 19 to 231 s each on 4 vCPUs (AMD EPYC).", "vibrations by B3LYP-D4 in C-PCM water, in PySCF, 4 runs (4 to 13 atoms): 13 to 220 s each on 4 vCPUs (AMD EPYC, Intel Xeon).", "search by a learned potential (OrbMol-v2) plus a model of solvation (4 atoms): 60 s on 4 vCPUs (AMD EPYC).", "def2-TZVPD single points in PySCF, in four functionals in SMD water, and in ωB97M-V also in C-PCM and a vacuum, 5 runs (4 to 18 atoms): 22 to 588 s each on 4 vCPUs (AMD EPYC, Intel Xeon)."]}